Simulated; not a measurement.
{"material": "amorphous Al₅₅Si₂₉Na₁₆ oxide", "nominal_atomic_percent": {"Al": 22.13, "Na": 6.44, "O": 59.76, "Si": 11.67}, "how_its_cells_were_made": "The learned potential PET-MAD-S 1.6 cooled 6 melts of about 102 atoms (starting temperature 3700 to 4300 K) at 81 to 94 K/ps, with its pressure corrected to DFT's, to 45% of their starting temperature, and then to 300 K in a few ps. VASP, in r²SCAN+rVV10 without spin, then relaxed each glass's atoms and volume at 0 K. Springs kept the hot anions from pairing. So fast a quench leaves more disorder than a real glass has, and the composition may really crystallise or unmix.", "cell": "Number 2 of 6. One cell's values scatter about the glass's.", "atoms_in_the_cell": {"Al": 23, "Na": 7, "O": 62, "Si": 12}, "structure": {"method": "A learned potential's quench, last relaxed in r²SCAN+rVV10 by our DFT code.", "cubic_cell_side_angstrom": 11.187, "positions_angstrom": {"Al": [[7.8, 2.86, 7.79], [6.74, 3.59, 1.34], [5.1, 7.77, 6.39], [8.41, 2.18, 10.11], [1.94, 5.83, 8.57], [0.34, 1.63, 3.48], [1.26, 3.02, 0.68], [0.78, 7.24, 5.53], [0.32, 9.69, 3.7], [5.22, 1.47, 8.66], [1.71, 0.13, 1.81], [6.13, 2.55, 4.23], [5.62, 4.44, 6.97], [7.47, 9.14, 7.87], [0.57, 9.35, 0.26], [2.52, 8.15, 7.77], [4.21, 5.0, 4.83], [2.08, 1.0, 5.54], [8.42, 9.29, 4.71], [9.03, 3.21, 3.56], [2.66, 5.12, 2.07], [1.5, 4.17, 5.09], [4.54, 0.37, 3.69]], "Na": [[4.97, 7.8, 9.87], [0.26, 2.89, 8.73], [10.83, 7.99, 8.89], [8.79, 5.43, 9.02], [3.24, 9.21, 4.54], [9.84, 0.56, 5.9], [7.22, 5.87, 4.65]], "O": [[9.95, 9.93, 4.37], [10.71, 8.07, 6.42], [10.34, 9.57, 10.47], [2.9, 3.39, 1.7], [10.23, 10.79, 8.2], [2.24, 2.17, 10.73], [3.86, 6.13, 1.38], [10.85, 3.23, 11.11], [2.62, 5.07, 3.85], [1.64, 6.71, 7.01], [8.69, 7.86, 8.03], [9.01, 4.29, 4.94], [9.9, 1.8, 3.96], [7.64, 10.2, 6.22], [3.5, 0.22, 4.99], [1.5, 2.48, 4.5], [1.9, 10.72, 11.18], [5.37, 2.59, 0.89], [1.19, 0.09, 3.74], [9.22, 0.75, 10.53], [6.84, 2.06, 9.19], [3.03, 4.23, 6.06], [7.18, 4.45, 7.6], [8.36, 7.64, 5.39], [7.92, 10.12, 9.21], [0.71, 7.61, 0.29], [7.31, 3.09, 3.02], [4.7, 2.19, 3.3], [1.24, 8.33, 4.29], [4.86, 9.99, 3.02], [3.95, 0.66, 9.56], [5.55, 3.71, 5.35], [5.67, 0.42, 7.34], [0.79, 1.69, 1.79], [9.93, 5.65, 0.21], [2.57, 1.87, 7.01], [0.63, 9.84, 1.92], [6.21, 0.81, 4.7], [0.22, 5.62, 4.89], [1.24, 5.05, 0.94], [9.83, 4.05, 2.28], [7.81, 1.72, 6.46], [0.15, 3.71, 6.37], [3.42, 0.75, 1.92], [9.64, 5.76, 6.92], [4.96, 5.95, 6.29], [5.84, 7.69, 2.12], [7.41, 9.4, 3.35], [3.05, 7.09, 9.07], [6.03, 8.24, 7.79], [3.6, 8.58, 6.56], [0.83, 0.03, 6.37], [9.19, 3.03, 8.8], [2.3, 4.14, 8.53], [6.41, 5.27, 1.2], [0.5, 5.85, 9.56], [8.23, 3.39, 0.29], [1.35, 9.34, 8.29], [5.56, 8.11, 4.73], [5.26, 5.47, 3.5], [1.26, 0.66, 8.94], [4.67, 3.17, 7.91]], "Si": [[3.08, 3.29, 7.42], [2.42, 0.72, 10.08], [0.67, 10.76, 7.9], [9.32, 7.35, 6.65], [0.34, 6.09, 11.16], [5.34, 6.15, 2.03], [4.06, 2.25, 1.78], [5.93, 8.81, 3.31], [9.39, 10.61, 9.65], [10.28, 4.76, 5.81], [6.79, 0.46, 6.22], [9.74, 4.09, 0.7]]}}, "density": {"method": "The volume that VASP's r²SCAN+rVV10 gave after the learned potential's quench.", "known_error": "It was 4% from the measured density (root mean square) in 45 oxide glasses and dense films.", "g_per_cm3": 2.5}, "thermal_conductivity": {"method": "Calculated by the harmonic theory of Allen and Feldman, in r²SCAN+rVV10 without spin, by our plane-wave PAW DFT code. That relaxed the cell's atoms again at its volume, to 0.003 eV/Å, and found its force constants by perturbation theory, at 500 eV and Γ. They were interpolated to 4×4×4 wavevectors, with the long-ranged forces of the Born charges. A mode's diffusivity sums its couplings to the others by the heat flux, and we gave that sum's delta function a Gaussian's standard deviation of 1.4 meV, which is four spacings of the lower half of the modes. The modes have Bose–Einstein statistics, and the structure is frozen at every temperature. Anharmonicity, the long free paths of sound waves, any electrons' heat and a film's interfaces are left out.", "known_error": "It usually reads low, and it failed its check on films. For about 55 bulk oxide glasses at room temperature, it gave a median 0.8 of the measured value, and 0.65 to 1.1 for eight in ten. About a quarter of those were measured as diffusivities, which we multiplied by our own heat capacities. For 19 oxide and nitride films the median was 0.8 too, but that range was 0.5 to 1.6, and it predicted the changes between one laboratory's films no better than assuming none. In–Zn and In–Ga–Zn oxides read 0.45 to 0.75, and no oxide of Hf or Zr could be checked. Other temperatures are nearly unchecked, and the cold values can be much lower still, as Si₃N₄'s was at 100 K.", "at_300_k_w_per_m_k": 0.908, "along_x_y_and_z_at_300_k_w_per_m_k": [0.971, 0.963, 0.788], "by_temperature_w_per_m_k": {"100 K": 0.426, "150 K": 0.613, "200 K": 0.744, "250 K": 0.838, "300 K": 0.908, "400 K": 0.999, "500 K": 1.05, "600 K": 1.09}}, "dielectric_response": {"method": "Perturbation theory in r²SCAN+rVV10 by our DFT code, on a shifted 2×2×2 mesh, with the ions' part from the harmonic modes at Γ. One soft mode can dominate that part in a cell.", "known_error": "These weren't themselves checked against measurements. In 356 oxide cells both constants were a median 2% above those of a method in VASP, whose static constant erred by about 25% against measured oxides. That one was 1.6 to 1.8 times too high for five of nine films with much La or Zr, and only 0.4 to 0.6 of the four highest measured constants, those of Nb₂O₅, SrTa₂O₆, LaLuO₃ and a bismuth borate.", "electronic_dielectric_constant": 2.34, "static_dielectric_constant": 5.63, "mean_born_charges_e": {"Al": 2.58, "Na": 1.07, "O": -1.66, "Si": 2.99}}, "run_times": ["r²SCAN+rVV10 relaxation, perturbation theory with a field and Allen–Feldman sums in our DFT code (104 atoms): 326 s on 16 vCPUs (AMD EPYC)."]}